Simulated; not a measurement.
{"formula": "TiRuIrAl", "space_group": "F-43m", "property": "second-order optical susceptibility", "method": {"name": "r²SCAN perturbation theory to third order, for the electrons at low frequency with the ions held", "program": "The DFT code, with our own scripts for the figures over directions", "known_error": "The error of these figures isn't known, since our tests against measurement counted no such run."}, "notes": ["The response has local fields but no excitons, and keeps r²SCAN's own gap, which is about 0.3 eV on its k-mesh, though a mesh can miss the band edges.", "A direction in square brackets is a lattice vector's.", "The values leave out spin–orbit coupling.", "The remaining notes are on the crystal's structure and ground state.", "In an intermetallic compound, boride, carbide or silicide of a transition metal, the gap in r²SCAN can be too wide as well as too narrow."], "caution": "Some of these results are doubtful; see the notes after them.", "structure": {"cell": {"a": 6.061}, "sites": [["Ti", "4a", 0, 0, 0], ["Ru", "4c", 0.25, 0.25, 0.25], ["Ir", "4d", 0.75, 0.75, 0.75], ["Al", "4b", 0.5, 0.5, 0.5]], "relaxed_in": "r²SCAN", "starting_structure": "a calculated one from the Open Quantum Materials Database"}, "values": {"powder_d_pm_per_V": null, "largest_d_with_pump_and_harmonic_polarised_alike_pm_per_V": null}, "ground_state": {"method": "r²SCAN", "program": "dft", "energy_above_hull_meV_per_atom": 0, "magnetic_order": "none"}, "notes_on_the_results": {"notes": ["This run failed a check, so its figures are only in these notes, as calculated, and aren't given as values. In r²SCAN the least direct gap is only 0.52 eV, under our limit of 0.7 eV, below which a response of third order depends strongly on the gap, and may not be converged.", "d = χ⁽²⁾/2 in pm/V, with x, y and z along a, b and c: d₁₄ = −41.8, and symmetry gives the rest.", "Kurtz and Perry's root mean square over orientations, as for a powder, is 35.3 pm/V. With the pump and its harmonic polarised alike, d reaches 48.3 pm/V, along [111].", "The electrons' refractive index at low frequency is 5.574. Miller's ratio, the powder's d over the cube of the mean susceptibility of 30.1, is 0.001 pm/V. The run bounds its own numerical error at 0.28 pm/V in an entry of d."]}, "run_times": {"this_property": ["r²SCAN DFPT Raman tensors and χ⁽²⁾ with their ground state (4 atoms, 6×6×6 k-mesh, 16×16×16 k-mesh for the density and further k-points of its own for the field's response): 94 s on 16 vCPUs (AMD EPYC)."]}}